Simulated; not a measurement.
{"formula": "C9H24Al2N2", "space_group": "P2/c", "property": "Bader charges", "method": {"name": "r²SCAN+rVV10, with Bader's analysis of the density", "program": "our DFT code", "known_error": "In our tests on over 100 crystals, our DFT code's and VASP's mean charges of an element differed by 0.01 e in the median, and by about 0.3 e at most, in perchlorates, where our DFT code's match a calculation with all the electrons."}, "notes": ["Sites are numbered by element in the order of the structure's list, and are given only where an element's atoms differ by 0.05 e or more.", "A Bader charge is not an oxidation state: in a salt it's usually smaller, and in an alloy it also counts how the atoms share the space.", "Our own script averages the atoms' charges, and gives any maximum of the density on a bond between two like atoms of a non-metal or metalloid to those atoms.", "The remaining notes are on the crystal's structure and ground state.", "In a crystal of molecules, the gap in r²SCAN+rVV10 was typically 35 to 45% narrower than by G₀W₀ in our tests."], "values": {"mean_charges_e": {"N": -1.23, "H": 0.01, "Al": 2.38, "C": -0.28}, "charges_of_unlike_sites_e": {"H1": 0.05, "H2": -0.01, "H3": -0.01, "H4": -0.03, "H5": -0.01, "H6": -0.02, "H7": 0.02, "H8": 0.05, "H9": -0.01, "H10": 0.04, "H11": -0.01, "H12": 0.04, "C1": 0.6, "C2": -0.35, "C3": -0.74, "C4": -0.75, "C5": 0.28}, "mean_basin_volumes_Å3": {"N": 9.4, "H": 6.9, "Al": 5.0, "C": 12.4}}, "structure": {"cell": {"a": 7.598, "b": 7.19, "c": 12.596, "beta": 114.47}, "sites": [["N", "4g", 0.1711, 0.1931, 0.2926], ["H", "4g", 0.0015, 0.0178, 0.8214], ["H", "4g", 0.1652, 0.3259, 0.8196], ["H", "4g", 0.1597, 0.2803, 0.6159], ["H", "4g", 0.1783, 0.0757, 0.5451], ["H", "4g", 0.2214, 0.2166, 0.1412], ["H", "4g", 0.2045, 0.2979, 0.9667], ["H", "4g", 0.2664, 0.4217, 0.2245], ["H", "4g", 0.3465, -0.0031, 0.4163], ["H", "4g", 0.3765, 0.2296, 0.6037], ["H", "4g", 0.3621, 0.0104, 0.7793], ["H", "4g", 0.3847, 0.3982, 0.9316], ["H", "4g", 0.4728, 0.175, 0.3783], ["Al", "4g", 0.1187, 0.3595, 0.4067], ["C", "2e", 0, 0.0704, 0.25], ["C", "4g", 0.165, 0.3063, 0.1906], ["C", "4g", 0.2188, 0.2233, 0.5569], ["C", "4g", 0.2281, 0.3921, 0.9055], ["C", "4g", 0.3492, 0.0811, 0.3451]], "relaxed_in": "r²SCAN+rVV10", "starting_structure": "a measured one from the Crystallography Open Database"}, "ground_state": {"method": "r²SCAN+rVV10", "program": "our DFT code", "energy_above_hull_meV_per_atom": 227, "magnetic_order": "none"}, "notes_on_the_results": {"notes": ["The basins leave out 2% of the cell, where the density is under 0.001 electrons per bohr³.", "The remaining notes are on the crystal's structure and ground state.", "Its volume ends 7% smaller than in the measured structure from which it began. The calculation leaves out thermal and zero-point expansion."]}, "run_times": {"this_property": ["Our DFT code, r²SCAN+rVV10 single point with Bader charges (74 atoms, 60 k-points): 28 s on 16 vCPUs (AMD EPYC)."]}}